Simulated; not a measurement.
{"material": "amorphous Si₆₆B₃₄ oxynitride with 59% N", "nominal_atomic_percent": {"B": 14.09, "N": 34.55, "O": 24.01, "Si": 27.35}, "how_its_cells_were_made": "The learned potential PET-MAD-S 1.6 cooled 6 melts of about 99 atoms (starting temperature 3800 to 4400 K) at 110 to 120 K/ps, with its pressure corrected to DFT's, to 45% of their starting temperature, and then to 300 K in a few ps. VASP, in r²SCAN+rVV10 without spin, then relaxed each glass's atoms and volume at 0 K. Springs kept the hot anions from pairing. So fast a quench leaves more disorder than a real glass has, and the composition may really crystallise or unmix.", "caution": "Some of these results are doubtful; see the notes after them.", "cell": "Number 3 of 6. One cell's values scatter about the glass's.", "atoms_in_the_cell": {"B": 14, "N": 34, "O": 24, "Si": 27}, "structure": {"method": "A learned potential's quench, last relaxed in r²SCAN+rVV10 by our DFT code.", "cubic_cell_side_angstrom": 10.607, "positions_angstrom": {"B": [[9.05, 9.52, 4.36], [5.96, 4.5, 8.16], [8.45, 9.9, 10.02], [9.6, 3.68, 4.2], [4.72, 2.02, 1.94], [1.3, 3.95, 7.97], [0.73, 6.85, 1.38], [9.05, 9.51, 1.8], [9.6, 6.26, 3.96], [3.86, 1.07, 5.71], [9.33, 1.25, 4.11], [2.18, 1.64, 1.66], [7.96, 5.32, 3.59], [9.57, 7.37, 5.91]], "N": [[9.25, 10.3, 0.61], [9.25, 3.82, 8.1], [8.41, 0.2, 4.5], [4.36, 5.53, 5.69], [6.01, 7.84, 5.38], [4.88, 9.42, 2.8], [6.8, 5.2, 7.13], [3.44, 1.8, 6.65], [8.25, 6.74, 3.67], [10.43, 6.56, 5.06], [1.07, 4.07, 9.41], [8.07, 5.97, 1.24], [3.48, 1.28, 2.26], [9.44, 4.85, 3.33], [4.59, 4.0, 7.9], [2.72, 8.1, 9.1], [6.38, 4.3, 9.55], [5.78, 7.2, 2.42], [6.87, 4.5, 3.85], [9.85, 9.49, 3.05], [8.85, 8.59, 5.49], [5.68, 2.54, 2.93], [8.29, 6.12, 9.25], [1.86, 4.98, 7.08], [3.51, 7.37, 3.91], [4.6, 6.71, 7.84], [3.02, 8.38, 1.27], [6.95, 10.36, 6.8], [10.28, 3.86, 5.43], [8.77, 2.54, 3.83], [2.11, 9.76, 3.53], [9.03, 3.93, 0.26], [9.32, 6.76, 7.18], [0.94, 0.87, 1.74]], "O": [[0.09, 1.06, 4.21], [0.67, 7.67, 0.32], [4.05, 4.77, 3.12], [5.52, 1.45, 8.43], [10.35, 1.74, 9.89], [0.34, 5.54, 1.27], [9.08, 1.56, 6.66], [1.93, 5.12, 4.4], [5.25, 8.01, 10.44], [7.92, 8.71, 1.75], [5.02, 9.45, 8.38], [2.06, 2.83, 1.02], [3.08, 2.28, 9.24], [9.02, 8.88, 9.27], [1.1, 7.24, 2.64], [0.86, 2.74, 7.41], [4.28, 0.32, 4.74], [7.14, 7.98, 7.67], [6.75, 2.12, 5.46], [3.63, 4.55, 10.43], [7.28, 10.48, 9.59], [5.82, 4.72, 1.29], [4.9, 2.42, 0.64], [1.22, 10.07, 10.19]], "Si": [[8.51, 7.58, 8.49], [0.87, 5.18, 5.6], [2.4, 8.18, 2.87], [3.65, 10.52, 3.27], [7.23, 8.76, 6.23], [5.64, 6.45, 6.47], [7.46, 7.23, 2.2], [10.08, 3.34, 9.63], [3.44, 5.7, 4.3], [3.63, 5.33, 7.25], [1.96, 8.6, 10.43], [0.63, 10.54, 3.14], [7.72, 5.07, 10.4], [0.15, 0.48, 0.25], [5.53, 4.29, 2.81], [7.02, 2.75, 3.98], [4.33, 8.05, 8.95], [9.97, 2.89, 6.84], [5.14, 8.01, 3.84], [4.74, 8.26, 1.36], [5.13, 3.94, 0.05], [6.16, 10.56, 8.36], [4.18, 2.33, 8.03], [7.76, 0.93, 5.93], [2.45, 3.45, 10.19], [9.47, 5.0, 1.5], [8.45, 5.32, 7.73]]}}, "density": {"method": "The volume that VASP's r²SCAN+rVV10 gave after the learned potential's quench.", "known_error": "It was 4% from the measured density (root mean square) in 45 oxide glasses and dense films.", "g_per_cm3": 2.46}, "thermal_conductivity": {"method": "Calculated by the harmonic theory of Allen and Feldman, in r²SCAN+rVV10 without spin, by our plane-wave PAW DFT code. That relaxed the cell's atoms again at its volume, to 0.003 eV/Å, and found its force constants by perturbation theory, at 500 eV and Γ. They were interpolated to 4×4×4 wavevectors, with the long-ranged forces of the Born charges. A mode's diffusivity sums its couplings to the others by the heat flux, and we gave that sum's delta function a Gaussian's standard deviation of 2 meV, which is four spacings of the lower half of the modes. The modes have Bose–Einstein statistics, and the structure is frozen at every temperature. Anharmonicity, the long free paths of sound waves, any electrons' heat and a film's interfaces are left out.", "known_error": "It usually reads low, and it failed its check on films. For about 55 bulk oxide glasses at room temperature, it gave a median 0.8 of the measured value, and 0.65 to 1.1 for eight in ten. About a quarter of those were measured as diffusivities, which we multiplied by our own heat capacities. For 19 oxide and nitride films the median was 0.8 too, but that range was 0.5 to 1.6, and it predicted the changes between one laboratory's films no better than assuming none. In–Zn and In–Ga–Zn oxides read 0.45 to 0.75, and no oxide of Hf or Zr could be checked. Other temperatures are nearly unchecked, and the cold values can be much lower still, as Si₃N₄'s was at 100 K.", "at_300_k_w_per_m_k": 0.992, "along_x_y_and_z_at_300_k_w_per_m_k": [0.995, 0.968, 1.01], "by_temperature_w_per_m_k": {"100 K": 0.381, "150 K": 0.591, "200 K": 0.759, "250 K": 0.89, "300 K": 0.992, "400 K": 1.14, "500 K": 1.23, "600 K": 1.29}}, "dielectric_response": {"method": "Perturbation theory in r²SCAN+rVV10 by our DFT code, on a shifted 2×2×2 mesh, with the ions' part from the harmonic modes at Γ. One soft mode can dominate that part in a cell.", "known_error": "These weren't themselves checked against measurements. In 356 oxide cells both constants were a median 2% above those of a method in VASP, whose static constant erred by about 25% against measured oxides. That one was 1.6 to 1.8 times too high for five of nine films with much La or Zr, and only 0.4 to 0.6 of the four highest measured constants, those of Nb₂O₅, SrTa₂O₆, LaLuO₃ and a bismuth borate.", "electronic_dielectric_constant": 3.06, "static_dielectric_constant": 5.48, "mean_born_charges_e": {"B": 2.06, "N": -2.11, "O": -1.8, "Si": 3.2}}, "notes_on_the_results": {"caution": ["In this cell, as last relaxed in r²SCAN+rVV10 by our DFT code, boron has only two neighbours within 2 Å at 1 of 14 sites. The learned potential's fast quench often leaves such atoms, which a real glass needn't have. In r²SCAN+rVV10, cells with them typically have a harmonic mode at 1,800 to 2,100 cm⁻¹, which cells without them lack."]}, "run_times": ["r²SCAN+rVV10 relaxation, perturbation theory with a field and Allen–Feldman sums in our DFT code (99 atoms): 355 s on 16 vCPUs (AMD EPYC)."]}